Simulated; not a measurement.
{"material": "WS₂ on MoS₂, parallel, with added electrons or holes", "series": ["WS₂ on MoS₂, parallel: the density of added electrons changes"], "method": "Plane-wave PAW DFT in VASP, for free-standing layers, in r²SCAN+rVV10, rev-vdW-DF2, rev-vdW-DF2 with spin–orbit coupling and LDA at 380 eV and 27×27 k-points. Each method's structures were relaxed with no field or carriers, and their atoms are held, so only the electrons respond. Electrons are added, or for a negative density taken away, with Fermi–Dirac fillings at 300 K and a truncated Coulomb interaction. So their field is the same on both sides, as between two distant, equal gates. A point is null where that field would pull the electrons out into the vacuum. Energies are the electrons' free energies. There is no magnetism, and spin–orbit coupling only where it's named, though it can decide which valleys the carriers fill. VASP's BRMIX warning comes at the first mixing, since the runs start from neutral atoms. With added electrons, the band edge is also sought between the k-points, every 0.02 Å⁻¹ along the lines of symmetry. Each layer's type of structure is assumed, and it may never have been made in that form. The layers are strained to one lattice, with no moiré. The FFT grids are set by hand, so that compared runs share them, and VASP warns wherever one is under its accurate size.", "definitions": "A stacking's letters are its planes' sites from the bottom, with capitals for the anions and a space between layers. Two layers are parallel if the sites run the same way from the first plane of each to its second. In the eclipsed stacking the facing anions lie over each other, and the hollow ones are a third and two thirds of the cell's long diagonal from it. The bridge lies midway between the hollows. The potential's step is the electrostatic potential in the vacuum above less that below, and so is positive where the dipole points up. With carriers, each side's sloping potential is carried on to the plane midway between the outermost atoms. Each list runs over the stated points.", "known_errors": ["Against measurements, r²SCAN+rVV10's mean absolute error, as a share of their mean, is 38% for the steps of MoS₂'s and WSe₂'s bilayers with up to 5×10¹² carriers/cm² (Deb et al., arXiv:2206.12215; 9 values, mostly too high; 82% in changes between like cases, with 8 of 13 the right way; mark missed). The marks are our own, and were set beforehand. In rev-vdW-DF2 with spin–orbit coupling the error is 52%, with 13 of those changes the right way. Those devices had one gate, where this calculation has two, and their authors warn that the probe underestimates the step under a gate.", "With the atoms held, the lattice's own response is missing."], "added_electrons_1e13_per_cm2": [-3, -1, -0.3, 0, 0.3, 1, 3], "first hollow (AbA BcB)": {"potential's_step_mV": {"r²SCAN+rVV10": [50.3, 5.9, -13.4, -22.4, 8.0, 78.8, 260.6], "LDA": [-2.2, -26.3, -35.7, -39.9, -24.9, 6.7, 78.3]}, "carriers'_share_on_each_layer_from_the_bottom": {"r²SCAN+rVV10": [[0.4, 0.6], [0.38, 0.62], [0.37, 0.63], null, [1.0, 0.0], [1.0, 0.0], [0.97, 0.03]], "LDA": [[0.43, 0.57], [0.42, 0.58], [0.42, 0.58], null, [0.82, 0.18], [0.8, 0.2], [0.76, 0.24]]}, "Fermi_level_over_the_carriers'_band_edge_meV": {"r²SCAN+rVV10": [-71.0, -10.0, 30.0, null, -26.0, 15.0, 64.0], "LDA": [-73.0, -11.0, 30.0, null, -74.0, -40.0, -4.0]}}, "second hollow (AbA CaC)": {"potential's_step_mV": {"r²SCAN+rVV10": [124.1, 100.6, 90.2, 85.3, 115.5, 185.7, 320.6], "LDA": [131.9, 127.5, 125.7, 124.9, 131.3, 144.0, 169.9]}, "carriers'_share_on_each_layer_from_the_bottom": {"r²SCAN+rVV10": [[0.45, 0.55], [0.44, 0.56], [0.43, 0.57], null, [1.0, 0.0], [1.0, 0.0], [0.89, 0.11]], "LDA": [[0.49, 0.51], [0.49, 0.51], [0.49, 0.51], null, [0.65, 0.35], [0.63, 0.37], [0.61, 0.39]]}, "Fermi_level_over_the_carriers'_band_edge_meV": {"r²SCAN+rVV10": [-72.0, -11.0, 30.0, null, -26.0, 15.0, 58.0], "LDA": [-75.0, -12.0, 29.0, null, -71.0, -38.0, -3.0]}}, "energies_meV_per_cell": {"the second hollow (AbA CaC) over the first hollow (AbA BcB)": {"r²SCAN+rVV10": [-0.67, -0.82, -0.88, -0.91, -0.78, -0.47, 0.22], "LDA": [-1.42, -1.5, -1.53, -1.54, -1.41, -1.14, -0.54]}, "the bridge over the first hollow (AbA BcB)": {"r²SCAN+rVV10": [14.63, 14.06, 13.8, 13.68, 13.74, 13.88, 14.19], "LDA": [19.68, 18.49, 17.99, 17.76, 17.83, 17.96, 18.12]}}, "r²SCAN+rVV10_structure_of_the_first_hollow": {"cell_A": [[2.7473, -1.5861, 0.0], [2.7473, 1.5861, 0.0], [0.0, 0.0, 24.0]], "fractional_positions": {"S": "0.0000 0.0000 0.3047; 0.0000 0.0000 0.4346; 0.3333 0.3333 0.5648; 0.3333 0.3333 0.6953", "Mo": "0.3333 0.3333 0.3697", "W": "0.6667 0.6667 0.6300"}}, "run_times": ["r²SCAN+rVV10 relaxation in VASP, 8 runs (3 to 6 atoms): 62 to 379 s each on 8 vCPUs (AMD EPYC, Intel Xeon).", "r²SCAN+rVV10 relaxation in VASP, 5 runs (3 to 6 atoms): 91 to 454 s each on 16 vCPUs (AMD EPYC).", "r²SCAN+rVV10 single point with carriers in VASP, 15 runs (6 atoms): 116 to 370 s each on 32 vCPUs (AMD EPYC).", "r²SCAN+rVV10 single point and bands with carriers in VASP, 6 runs (6 atoms): 147 to 403 s each on 32 vCPUs (AMD EPYC, Intel Xeon).", "rev-vdW-DF2 relaxation in VASP, 11 runs (3 to 6 atoms): 27 to 290 s each on 8 vCPUs (AMD EPYC, Intel Xeon).", "rev-vdW-DF2 single point with carriers in VASP, 8 runs (6 atoms): 71 to 100 s each on 16 vCPUs (AMD EPYC, Intel Xeon).", "rev-vdW-DF2 single point and bands with carriers in VASP, 6 runs (6 atoms): 99 to 245 s each on 16 vCPUs (AMD EPYC, Intel Xeon).", "rev-vdW-DF2 single point with carriers in VASP, 7 runs (6 atoms): 128 to 1,162 s each on 32 vCPUs (AMD EPYC).", "rev-vdW-DF2 single point with carriers and spin–orbit coupling in VASP, 15 runs (6 atoms): 261 to 1,092 s each on 32 vCPUs (AMD EPYC, Intel Xeon).", "rev-vdW-DF2 single point and bands with carriers and spin–orbit coupling in VASP, 6 runs (6 atoms): 378 to 951 s each on 32 vCPUs (AMD EPYC, Intel Xeon).", "LDA relaxation in VASP, 11 runs (3 to 6 atoms): 23 to 302 s each on 8 vCPUs (AMD EPYC, Intel Xeon).", "LDA single point with carriers in VASP, 8 runs (6 atoms): 56 to 103 s each on 16 vCPUs (AMD EPYC, Intel Xeon).", "LDA single point and bands with carriers in VASP, 6 runs (6 atoms): 77 to 260 s each on 16 vCPUs (AMD EPYC, Intel Xeon).", "LDA single point with carriers in VASP, 7 runs (6 atoms): 83 to 192 s each on 32 vCPUs (AMD EPYC, Intel Xeon)."]}